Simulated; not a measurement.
{"formula": "Cr(NH3)4(OH)Cl2·2H2O", "space_group": "P-1", "property": "magnetic ground state among collinear orders", "method": {"name": "r²SCAN+U+rVV10 (U = 1 eV on Cr)", "program": "dft", "known_error": "On oxides and halides with a U in our tests, it told rightly whether a magnet has a net moment or is an antiferromagnet in 158 of 184, missed measured ordered moments by 0.3 μB on average, and gave an order to 10 of 11 that really have none. Its competing phases and elements may have used any of our builds. Put on one zero, their energies agreed within 0.13 meV per atom in nine of ten, but about one magnetic run in fifty ended in another state."}, "notes": ["The moments are spins alone, and a site's is that within a sphere whose radius is about 0.4 of its atom's shortest bond.", "In our tests on oxides, the gap in r²SCAN with a U missed measured ones by 0.5 eV on average, and was about as often too wide as too narrow."], "caution": "Some of these results are doubtful; see the notes after them.", "values": {"magnetic_order": "ferromagnetic", "kind_of_order_is_decided_in_this_method": false, "net_moment_μB_per_formula_unit": 3.0, "magnetisation_T": 0.15, "site_moments_μB": {"Cr": 2.46}, "list_of_orders": [{"order": "spins opposed in none of the Cr–Cr pairs at 3.02 Å, none at 6.48 Å, all at 7.10 Å and none at 7.72 Å", "energy_meV_per_magnetic_atom": 0.0}, {"order": "spins opposed in none of the Cr–Cr pairs at 3.02 Å, none at 6.48 Å, all at 7.10 Å and all at 7.72 Å", "energy_meV_per_magnetic_atom": 0.0}, {"order": "spins opposed in none of the Cr–Cr pairs at 3.02 Å, all at 6.48 Å, all at 7.10 Å and none at 7.72 Å", "energy_meV_per_magnetic_atom": 0.0}, {"order": "spins opposed in none of the Cr–Cr pairs at 3.02 Å, all at 6.48 Å, none at 7.10 Å and none at 7.72 Å", "energy_meV_per_magnetic_atom": 0.0}, {"order": "parallel spins", "energy_meV_per_magnetic_atom": 0}, {"order": "spins opposed in all of the Cr–Cr pairs at 3.02 Å, all at 6.48 Å, all at 7.10 Å and none at 7.72 Å", "energy_meV_per_magnetic_atom": 3.6}]}, "structure": {"cell": {"a": 6.538, "b": 7.72, "c": 10.106, "alpha": 91.86, "beta": 107.67, "gamma": 104.9}, "sites": [["N", "2i", 0.0573, 0.2692, 0.347], ["N", "2i", 0.0932, 0.29, 0.6806], ["N", "2i", 0.2179, -0.0006, 0.2453], ["N", "2i", 0.2789, 0.035, 0.8365], ["H", "2i", 0.0263, 0.6628, 0.3869], ["H", "2i", 0.0652, 0.681, 0.637], ["H", "2i", 0.0666, 0.3003, 0.251], ["H", "2i", 0.1029, 0.3333, 0.7796], ["H", "2i", 0.1726, 0.0456, 0.1504], ["H", "2i", 0.2068, 0.3379, 0.4187], ["H", "2i", 0.2544, 0.1, 0.9177], ["H", "2i", 0.2437, 0.3537, 0.6699], ["H", "2i", 0.2648, 0.5979, 0.9524], ["H", "2i", 0.2537, 0.8796, 0.2319], ["H", "2i", 0.2832, 0.9172, 0.5444], ["H", "2i", 0.3091, 0.9155, 0.8659], ["H", "2i", 0.311, 0.563, 0.1946], ["H", "2i", 0.3623, 0.0932, 0.3047], ["H", "2i", 0.4027, 0.6635, 0.3471], ["H", "2i", 0.4181, 0.1179, 0.8222], ["H", "2i", 0.4754, 0.6576, 0.9063], ["Cr", "2i", 0.0164, 0.0092, 0.6525], ["O", "2i", 0.2097, 0.0135, 0.5342], ["O", "2i", 0.3316, 0.6795, 0.8962], ["O", "2i", 0.3908, 0.6802, 0.2498], ["Cl", "2i", 0.1514, 0.3188, 0.0356], ["Cl", "2i", 0.3669, 0.6592, 0.5575]], "relaxed_in": "r²SCAN+U+rVV10 (U = 1 eV on Cr)", "starting_structure": "a calculated one from the Materials Project"}, "ground_state": {"method": "r²SCAN+U+rVV10", "program": "dft", "energy_above_hull_meV_per_atom": 6}, "notes_on_the_results": {"notes": ["By their coarse meshes of k-points, the list's energies can be several meV off.", "The magnetic order is undecided, since the lowest states are too close to rank with confidence. One of them has opposed spins and no net moment, and the values are for another.", "This is the lowest state found from 17 collinear starts. The list's distances and energies, per Cr, are from rougher runs with fewer k-points, on the structure relaxed from parallel spins. With the full k-points, and relaxed only where that promised a gain, the best other state lies within 0.1 meV per Cr of it. In the rougher runs, an opposed order at 0.0 meV per Cr has a gap in r²SCAN+U+rVV10 that is 0.09 eV wider than parallel spins'. The list leaves out further states, from 0.0 up."]}}